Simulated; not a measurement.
{"series": "Cl in place of O, in a stack of orthorhombic Hf₀.₅Zr₀.₅O₂ between TiN(111) electrodes with 5.6 more O per nm², by its depth", "what_changes": "its depth", "about": "These values are gathered from the members' own records, and the series may have further members that aren't given here. A pair of members is compared in the methods that have both. The methods disagree on it if two put it in opposite orders, each by more than any stated margin, and it's otherwise too close to tell if one is within that margin. Signs are counted likewise. A percentage is null where the mean size is within the margin. Agreement between methods doesn't show that they're right.", "quantities": [{"quantity": "the formation energy at the electrode's Fermi level, with atoms from their elements, in eV", "methods_and_checks": ["Plane-wave PAW DFT, with waves that fade out about a cutoff of 510 eV and end at 561, a shifted 2×2×1 k-mesh and 0.2 eV of Gaussian smearing, extrapolated to none. The meta-GGA r²SCAN relaxed all the atoms, and so did the screened hybrid HSE06 for a defect that was put over 3.5 Å into the oxide. The other values, with the meta-GGA LAK's and the GGA PBEsol's, are single points on r²SCAN's structures. Each functional's last run had a search for lower electronic states, and a free spin unless a note says otherwise. A hybrid gives the oxide the widest gap of these, and is the least suited to the metal. Against 10 measured barriers for electrons, in stacks with stoichiometric interfaces, HSE06 was 1.34 eV off on average (42% of their size), mostly too low. That failed our check, as it did no better between like cases than predicting no change. Against 8 measured barriers for electrons, in stacks with oxidised interfaces, HSE06 was 0.80 eV off on average (25% of their size), mostly too low. That failed our check, as it did no better between like cases than predicting no change. A defect's shift of the barrier had the measured sign in 9 of 9 cases in HSE06, as a median over sites, though 7 of those medians were under 0.1 eV. No formation energy or size of a shift was checked. The cell is neutral, so any charge on the defect comes from the electrodes, whose Fermi level sets it. Every value is for this cell's 6.3 × 10¹³ defects per cm², with no correction to a lone defect. Inside the oxide that density favours smaller charges, lowers a positive defect's levels and raises a negative one's. No value has vibrations or temperature. The oxide's first layer at interface 1 is polarised the other way, which makes a head-to-head wall about 5 Å in, with an extra O atom. The Zr atoms at the head-to-head wall can trap electrons, which then count in the charge state of a defect beside them."], "members": [{"member": "1.5 Å from the electrode's outer plane at interface 1, where O146 had three Ti and two Hf", "note": "In LAK, r²SCAN and PBEsol the oxide's inner atoms hold a little charge at the Fermi level, in the tails of the electrode's states or in states of their own. The clean oxide has filled states of its own in its gap, 1.1 eV under the Fermi level in r²SCAN. With a free spin HSE06 makes a false magnet of this electrode (0.19 μB on its average atom), so its values here have no spin.", "HSE06": 5.29, "LAK": 5.85, "r²SCAN": 5.41, "PBEsol": 4.89}, {"member": "7.3 Å from the electrode's outer plane at interface 1, in the orthorhombic Hf₀.₅Zr₀.₅O₂, where O224 had two Hf and one Zr", "note": "Its charge state is −1 in HSE06, LAK and r²SCAN. In LAK and r²SCAN the oxide's inner atoms hold a little charge at the Fermi level, in the tails of the electrode's states or in states of their own. The clean oxide has filled states of its own in its gap, 1.1 eV under the Fermi level in r²SCAN. With a free spin HSE06 makes a false magnet of this electrode (0.19 μB on its average atom), which its values here include. In HSE06 the spins of far atoms differ from the clean stack's, which adds noise to that energy.", "HSE06": 5.66, "LAK": 5.92, "r²SCAN": 5.63}, {"member": "1.6 Å from the electrode's outer plane at interface 2, where O351 had three Ti and one Zr", "note": "In LAK, r²SCAN and PBEsol the oxide's inner atoms hold a little charge at the Fermi level, in the tails of the electrode's states or in states of their own. The clean oxide has filled states of its own in its gap, 1.1 eV under the Fermi level in r²SCAN. With a free spin HSE06 makes a false magnet of this electrode (0.19 μB on its average atom), so its values here have no spin.", "HSE06": 4.1, "LAK": 4.68, "r²SCAN": 4.28, "PBEsol": 3.8}], "agreement": {"margin": 0.05, "all methods": {"on_each_member's_sign": {"agree": 3, "disagree": 0}, "on_each_pair's_order": {"agree": 3, "disagree": 0}}, "LAK against HSE06": {"on_each_member's_sign": {"agree": 3, "disagree": 0}, "on_each_pair's_order": {"agree": 3, "disagree": 0}, "mean_difference": 0.467, "mean_absolute_difference_as_percent_of_the_mean_size": 9.3, "mean_absolute_difference_in_changes_between_members_as_percent_of_their_mean_size": 20.5}, "r²SCAN against HSE06": {"on_each_member's_sign": {"agree": 3, "disagree": 0}, "on_each_pair's_order": {"agree": 3, "disagree": 0}, "mean_difference": 0.09, "mean_absolute_difference_as_percent_of_the_mean_size": 2.2, "mean_absolute_difference_in_changes_between_members_as_percent_of_their_mean_size": 13.5}, "PBEsol against HSE06": {"on_each_member's_sign": {"agree": 2, "disagree": 0}, "on_each_pair's_order": {"agree": 1, "disagree": 0}, "mean_difference": -0.35, "mean_absolute_difference_as_percent_of_the_mean_size": 7.5, "mean_absolute_difference_in_changes_between_members_as_percent_of_their_mean_size": 8.4}}}, {"quantity": "the shift of the electron barrier at the nearer interface, in eV", "methods_and_checks": ["Plane-wave PAW DFT, with waves that fade out about a cutoff of 510 eV and end at 561, a shifted 2×2×1 k-mesh and 0.2 eV of Gaussian smearing, extrapolated to none. The meta-GGA r²SCAN relaxed all the atoms, and so did the screened hybrid HSE06 for a defect that was put over 3.5 Å into the oxide. The other values, with the meta-GGA LAK's and the GGA PBEsol's, are single points on r²SCAN's structures. Each functional's last run had a search for lower electronic states, and a free spin unless a note says otherwise. A hybrid gives the oxide the widest gap of these, and is the least suited to the metal. Against 10 measured barriers for electrons, in stacks with stoichiometric interfaces, HSE06 was 1.34 eV off on average (42% of their size), mostly too low. That failed our check, as it did no better between like cases than predicting no change. Against 8 measured barriers for electrons, in stacks with oxidised interfaces, HSE06 was 0.80 eV off on average (25% of their size), mostly too low. That failed our check, as it did no better between like cases than predicting no change. A defect's shift of the barrier had the measured sign in 9 of 9 cases in HSE06, as a median over sites, though 7 of those medians were under 0.1 eV. No formation energy or size of a shift was checked. The cell is neutral, so any charge on the defect comes from the electrodes, whose Fermi level sets it. Every value is for this cell's 6.3 × 10¹³ defects per cm², with no correction to a lone defect. Inside the oxide that density favours smaller charges, lowers a positive defect's levels and raises a negative one's. No value has vibrations or temperature. The oxide's first layer at interface 1 is polarised the other way, which makes a head-to-head wall about 5 Å in, with an extra O atom. The Zr atoms at the head-to-head wall can trap electrons, which then count in the charge state of a defect beside them."], "members": [{"member": "1.5 Å from the electrode's outer plane at interface 1, where O146 had three Ti and two Hf", "note": "In LAK, r²SCAN and PBEsol the oxide's inner atoms hold a little charge at the Fermi level, in the tails of the electrode's states or in states of their own. The clean oxide has filled states of its own in its gap, 1.1 eV under the Fermi level in r²SCAN. With a free spin HSE06 makes a false magnet of this electrode (0.19 μB on its average atom), so its values here have no spin.", "HSE06": -0.1, "LAK": -0.05, "r²SCAN": -0.05, "PBEsol": -0.04}, {"member": "1.6 Å from the electrode's outer plane at interface 2, where O351 had three Ti and one Zr", "note": "In LAK, r²SCAN and PBEsol the oxide's inner atoms hold a little charge at the Fermi level, in the tails of the electrode's states or in states of their own. The clean oxide has filled states of its own in its gap, 1.1 eV under the Fermi level in r²SCAN. With a free spin HSE06 makes a false magnet of this electrode (0.19 μB on its average atom), so its values here have no spin.", "HSE06": -0.12, "LAK": -0.1, "r²SCAN": -0.1, "PBEsol": -0.08}], "agreement": {"margin": 0.02, "all methods": {"on_each_member's_sign": {"agree": 2, "disagree": 0}, "on_each_pair's_order": {"agree": 0, "disagree": 0, "too_close_to_tell": 1}}, "LAK against HSE06": {"on_each_member's_sign": {"agree": 2, "disagree": 0}, "on_each_pair's_order": {"agree": 0, "disagree": 0, "too_close_to_tell": 1}, "mean_difference": 0.035, "mean_absolute_difference_as_percent_of_the_mean_size": 31.8, "mean_absolute_difference_in_changes_between_members_as_percent_of_their_mean_size": null}, "r²SCAN against HSE06": {"on_each_member's_sign": {"agree": 2, "disagree": 0}, "on_each_pair's_order": {"agree": 0, "disagree": 0, "too_close_to_tell": 1}, "mean_difference": 0.035, "mean_absolute_difference_as_percent_of_the_mean_size": 31.8, "mean_absolute_difference_in_changes_between_members_as_percent_of_their_mean_size": null}, "PBEsol against HSE06": {"on_each_member's_sign": {"agree": 2, "disagree": 0}, "on_each_pair's_order": {"agree": 0, "disagree": 0, "too_close_to_tell": 1}, "mean_difference": 0.05, "mean_absolute_difference_as_percent_of_the_mean_size": 45.5, "mean_absolute_difference_in_changes_between_members_as_percent_of_their_mean_size": null}}}]}